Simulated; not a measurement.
{"subject": "A step of wet etching: the Si–O bond of Si(NHSiH₃)(OSiH₃)(OH)–OSiH₃, attacked in water by OH⁻, with 3 further water molecules", "context": "The cluster is a free molecule that stands for one site of silicon oxynitride, with no lattice to hold it. The etchant is met in TMAH, KOH and ammonia baths. Clusters and etchants are crossed systematically, so this needn't be a workable etch, and one step's rate isn't a film's etch rate.", "cluster_smiles": "O[Si:1](N[SiH3])(O[SiH3])[O:2][SiH3]", "etchant_smiles": "[OH-:3]", "numbered_atoms": "1 is the centre, 2 leaves it, and 3 or an atom like it attacks. Protons on N, O, S and halogens are free to move, so the names are of the starting forms.", "total_charge": -1, "method": {"search": "A learned potential (OrbMol-v2), with a correction for the solvent that we fitted to DFT, searched at random for the complexes, intermediates and saddles, with protons passing directly or by way of the other molecules. It kept only paths on which the named etchant breaks the named bond, though a water may bind the centre too, and which leave the cluster's other bonds whole. So an attack by another of the molecules, on another bond or on a capping group may be faster. Most of that search ran on a quicker network that we taught to copy the potential, which then refined the lowest. All structures are closed shells, so no path by way of radicals, or of the solid's own electrons and holes, was searched.", "structures_and_vibrations": "B3LYP-D4 in PySCF, in a C-PCM continuum of water with SMD's radii (but at least 2 Å for metals), then converged the lowest candidates, followed each saddle downhill to both its ends by relaxations in short steps, and gave the vibrations, by differences of its forces. Its basis is def2-SVP on H to F, and def2-TZVP on heavier atoms without the main groups' f functions, with diffuse functions on N, chalcogens and halogens. Every structure, vibration and energy here is from DFT or beyond. ", "energies": "Final energies are single points by PySCF, in the def2-TZVPD basis with density fitting, in SMD's continuum of water at 25 °C, with SMD18's radii for Br and I and at least 2 Å for each metal. Elements past Kr have def2's scalar-relativistic core potentials, and there is no other relativity, no spin–orbit coupling and no counterpoise correction. The second continuum is C-PCM, with 1.2 times the van der Waals radii (1.32 Å for H, and at least 2.4 Å for metals) and no surface tensions. The values in a vacuum are on the same structures. There most ions with two or more negative charges don't bind their last electrons, which only the basis holds in. CCSD(T) is a composite estimate of its basis limit in a vacuum, with ωB97M-V's solvation energy added: Hartree–Fock in quadruple zeta, MP2's correlation extrapolated from triple and quadruple zeta (both by PySCF), and Psi4's DLPNO-CCSD(T) less its local MP2 in triple zeta, with its normal cut-offs, but for a tight one on pairs and looser ones on triples. The bases are jun-cc-pV(n+d)Z for H, B to F and Al to Cl, cc-pwCVnZ for the d block, and aug-cc-pwCVnZ less its highest diffuse shell for the heavier p block, with core potentials from Cu on. The d block's outer cores and the heavier p block's d shells are correlated, and other cores are frozen. On 14 small reactions of ours, the local approximation was 0.014 eV (0.6% of their mean size) from canonical CCSD(T) on average, and at most 0.04 eV (3%), and bound every complex a little too weakly.", "charges_and_bond_orders": "Charges, Wiberg's bond orders (both in intrinsic atomic orbitals) and frontier levels are ωB97M-V's in SMD. Atoms are numbered by their lines in that point's own structure, and angles are in degrees.", "free_energies": "A free energy adds to each method's energy the zero-point and thermal terms of a rigid rotor and harmonic oscillator, with Grimme's free-rotor entropy for soft modes, at 1 mol/L. Each state is the lowest arrangement that was found for it, with no symmetry number or entropy of conformers, so values are for one bond. Changes of conformer and of hydrogen bonds, the moves of protons away from an intermediate's centre or within the reactants' and products' complexes, and a metal's uptake of water are all taken to be fast.", "barriers_and_rates": "The barrier is the largest rise in free energy along the path, from the separate reactants, their complex, or any intermediate that is reached before that rise's top. B3LYP-D4, with estimated thermal terms, judges which minima off the path are so reached. But where such a minimum seemed deep enough to raise the barrier, and its way in lay within about 30 kJ/mol of that top, ωB97M-V at 25 °C settles it for all methods. Every method's barrier is along the path that is lowest by ωB97M-V, which needn't be its own lowest. Rates are Eyring's, with no tunnelling or recrossing. The continuum is that of pure water at 25 °C at every temperature, which is a rough stand-in for a hot or concentrated bath, and its own entropy is counted in the energy. Bringing molecules together costs a gas's entropy here, so a barrier from the separate reactants probably grows too fast with temperature, by roughly 15 kJ/mol in 100 K, and these rates give no reliable activation energy."}, "known_errors": "These calculations missed their check against measurements, in every method. On 31 measured rates of molecules in water, ωB97M-V's barriers are 13 kJ/mol (17%) off on average, which is over a hundredfold in rate. It orders 49 of 53 clearly different pairs of molecules' rates rightly, but its differences are about as far off as the measured ones are large. Against 19 etch rates of Si, Ge and their compounds, each taken as one site's barrier, it's 27 kJ/mol (30%) off, and orders only 16 of 21 clear pairs rightly, so it doesn't predict selectivities. Its 22 activation energies are 30 kJ/mol (51%) too low on average. No molecule tested an oxidation, fluoride's attack on Si, or any bond of Si or Ge but Si–O, and nothing tested HfO₂, ZrO₂, a low-k film or any III–V compound but AlN. For Si–O bonds, ωB97M-V's barriers are 13 kJ/mol (19%) too high on average for four methylsiloxanes with H₃O⁺ and OH⁻, but 30 (30%) too low against six etch rates of silica. Water's own path also runs in such a bath, so a barrier above water's doesn't mean that this etchant slows the step. In our own tests, three new searches in place of the one, with an earlier and less thorough way of following them up, moved 102 barriers by 4 kJ/mol (6%) on average, 13 of them by over 10, and by at most 26. Converging and vibrating the structures again in a triple-zeta basis on every atom moved 21 smaller cases' barriers by 1.2 kJ/mol (1.4%) on average, and by at most 4. The forces leave out the grid's response. Adding it, on a finer grid, moved 34 structures' free energies by 0.3 kJ/mol on average (0.4% of a typical barrier), and by at most 3.", "separate_reactants": {"about": "The zero of every level is the cluster alone at 1 mol/L, and the etchant together with its waters at 1 mol/L, each in the continuum.", "cluster": {"centre": "Si2", "centre's_charge": 1.91, "centre's_neighbours": [{"atoms": "Si2–O7", "group": "O(Si), which leaves", "length_ang": 1.63, "bond_order": 0.72, "charge": -1.02, "hydrogen_bonds_accepted": 0}, {"atoms": "Si2–O1", "group": "OH", "length_ang": 1.638, "bond_order": 0.76, "charge": -0.9, "hydrogen_bonds_accepted": 0, "angle_from_the_leaving_atom": 103}, {"atoms": "Si2–N3", "group": "NH(Si)", "length_ang": 1.701, "bond_order": 0.78, "charge": -1.21, "hydrogen_bonds_accepted": 0, "angle_from_the_leaving_atom": 114}, {"atoms": "Si2–O5", "group": "O(Si)", "length_ang": 1.63, "bond_order": 0.71, "charge": -1.02, "hydrogen_bonds_accepted": 0, "angle_from_the_leaving_atom": 109}], "highest_filled_eV": -9.947, "lowest_empty_eV": 0.745}, "etchant_with_its_waters": {"molecules": "OH⁻ + 3 H₂O", "highest_filled_eV": -9.85}}, "mechanism": "associative: the centre takes a new group, and the bond breaks afterwards", "lowest_path_found": [{"point": "the reactants' complex", "molecules": "Si₄H₁₀NO₃⁻ + 4 H₂O", "free_energy_at_25_C_kJ_per_mol": {"ωB97M-V": -10.0, "PBE0-D3(BJ)": -9.9, "r²SCAN-D4": -13.5, "LC-ωPBE-D3(BJ)": -5.4, "ωB97M-V in C-PCM": -10.1}, "energy_without_thermal_terms_by_ωB97M-V_kJ_per_mol": -84.3, "centre": "Si2", "centre's_charge": 1.82, "centre's_neighbours": [{"atoms": "Si2–O7", "group": "O(Si), which leaves", "length_ang": 1.651, "bond_order": 0.68, "charge": -1.02, "hydrogen_bonds_accepted": 0}, {"atoms": "Si2–O1", "group": "O", "length_ang": 1.581, "bond_order": 0.99, "charge": -1.08, "hydrogen_bonds_accepted": 2, "angle_from_the_leaving_atom": 114}, {"atoms": "Si2–N3", "group": "NH(Si)", "length_ang": 1.723, "bond_order": 0.74, "charge": -1.2, "hydrogen_bonds_accepted": 0, "angle_from_the_leaving_atom": 107}, {"atoms": "Si2–O5", "group": "O(Si)", "length_ang": 1.678, "bond_order": 0.62, "charge": -1.01, "hydrogen_bonds_accepted": 1, "angle_from_the_leaving_atom": 103}]}, {"point": "saddle 1", "what": "Between the two ends of its descents, Si2–O9 forms and H13 moves from O9 to O1.", "unstable_mode_per_cm": "135i", "that_mode_mostly_changes": ["Si2–O9", "O9–H13"], "free_energy_at_25_C_kJ_per_mol": {"ωB97M-V": 35.3, "PBE0-D3(BJ)": 42.7, "r²SCAN-D4": 32.7, "LC-ωPBE-D3(BJ)": 44.4, "ωB97M-V in C-PCM": 33.6}, "energy_without_thermal_terms_by_ωB97M-V_kJ_per_mol": -43.6, "centre": "Si2", "centre's_charge": 1.85, "centre's_neighbours": [{"atoms": "Si2–O7", "group": "O(Si), which leaves", "length_ang": 1.667, "bond_order": 0.65, "charge": -1.02, "hydrogen_bonds_accepted": 0}, {"atoms": "Si2–O1", "group": "OH", "length_ang": 1.652, "bond_order": 0.74, "charge": -0.91, "hydrogen_bonds_accepted": 0, "angle_from_the_leaving_atom": 100}, {"atoms": "Si2–N3", "group": "NH(Si)", "length_ang": 1.708, "bond_order": 0.77, "charge": -1.19, "hydrogen_bonds_accepted": 0, "angle_from_the_leaving_atom": 100}, {"atoms": "Si2–O5", "group": "O(Si)", "length_ang": 1.643, "bond_order": 0.69, "charge": -1.01, "hydrogen_bonds_accepted": 0, "angle_from_the_leaving_atom": 101}, {"atoms": "Si2–O9", "group": "OH", "length_ang": 2.52, "bond_order": 0.15, "charge": -0.91, "hydrogen_bonds_accepted": 2, "angle_from_the_leaving_atom": 175}], "other_changing_bonds": [{"atoms": "O9–H13", "length_ang": 2.076, "bond_order": 0.03}]}, {"point": "intermediate 1", "what": "an adduct", "molecules": "Si₄H₁₂NO₄⁻ + 3 H₂O", "free_energy_at_25_C_kJ_per_mol": {"ωB97M-V": -2.3, "PBE0-D3(BJ)": 5.3, "r²SCAN-D4": -2.2, "LC-ωPBE-D3(BJ)": 5.9, "ωB97M-V in C-PCM": -4.6}, "energy_without_thermal_terms_by_ωB97M-V_kJ_per_mol": -95.4, "centre": "Si2", "centre's_charge": 1.81, "centre's_neighbours": [{"atoms": "Si2–O7", "group": "O(Si), which leaves", "length_ang": 1.788, "bond_order": 0.51, "charge": -1.02, "hydrogen_bonds_accepted": 1}, {"atoms": "Si2–O1", "group": "OH", "length_ang": 1.705, "bond_order": 0.65, "charge": -0.87, "hydrogen_bonds_accepted": 1, "angle_from_the_leaving_atom": 90}, {"atoms": "Si2–N3", "group": "NH(Si)", "length_ang": 1.757, "bond_order": 0.7, "charge": -1.17, "hydrogen_bonds_accepted": 1, "angle_from_the_leaving_atom": 91}, {"atoms": "Si2–O5", "group": "O(Si)", "length_ang": 1.768, "bond_order": 0.52, "charge": -1.02, "hydrogen_bonds_accepted": 0, "angle_from_the_leaving_atom": 179}, {"atoms": "Si2–O9", "group": "OH", "length_ang": 1.693, "bond_order": 0.68, "charge": -0.91, "hydrogen_bonds_accepted": 0, "angle_from_the_leaving_atom": 89}]}, {"point": "saddle 2", "what": "Between the two ends of its descents, Si2–O7 breaks.", "unstable_mode_per_cm": "140i", "that_mode_mostly_changes": ["Si2–O7"], "free_energy_at_25_C_kJ_per_mol": {"ωB97M-V": 24.3, "PBE0-D3(BJ)": 31.7, "r²SCAN-D4": 21.8, "LC-ωPBE-D3(BJ)": 34.2, "ωB97M-V in C-PCM": 22.6}, "energy_without_thermal_terms_by_ωB97M-V_kJ_per_mol": -59.5, "centre": "Si2", "centre's_charge": 1.83, "centre's_neighbours": [{"atoms": "Si2–O7", "group": "O(Si), which leaves", "length_ang": 2.347, "bond_order": 0.21, "charge": -1.03, "hydrogen_bonds_accepted": 2}, {"atoms": "Si2–O1", "group": "OH", "length_ang": 1.66, "bond_order": 0.7, "charge": -0.89, "hydrogen_bonds_accepted": 1, "angle_from_the_leaving_atom": 84}, {"atoms": "Si2–N3", "group": "NH(Si)", "length_ang": 1.715, "bond_order": 0.77, "charge": -1.18, "hydrogen_bonds_accepted": 0, "angle_from_the_leaving_atom": 84}, {"atoms": "Si2–O5", "group": "O(Si)", "length_ang": 1.684, "bond_order": 0.62, "charge": -1.02, "hydrogen_bonds_accepted": 0, "angle_from_the_leaving_atom": 176}, {"atoms": "Si2–O9", "group": "OH", "length_ang": 1.659, "bond_order": 0.73, "charge": -0.9, "hydrogen_bonds_accepted": 0, "angle_from_the_leaving_atom": 80}]}, {"point": "the products' complex", "molecules": "Si₃H₉NO₃ + SiH₃O⁻ + 3 H₂O", "free_energy_at_25_C_kJ_per_mol": {"ωB97M-V": -8.3, "PBE0-D3(BJ)": -13.3, "r²SCAN-D4": -20.5, "LC-ωPBE-D3(BJ)": -2.3, "ωB97M-V in C-PCM": -12.7}, "energy_without_thermal_terms_by_ωB97M-V_kJ_per_mol": -89.8, "centre": "Si2", "centre's_charge": 1.88, "centre's_neighbours": [{"atoms": "Si2–O7", "group": "O(Si), which leaves", "length_ang": 3.64, "bond_order": 0, "charge": -1.03, "hydrogen_bonds_accepted": 3}, {"atoms": "Si2–O1", "group": "OH", "length_ang": 1.624, "bond_order": 0.79, "charge": -0.95, "hydrogen_bonds_accepted": 0}, {"atoms": "Si2–N3", "group": "NH(Si)", "length_ang": 1.73, "bond_order": 0.72, "charge": -1.2, "hydrogen_bonds_accepted": 1}, {"atoms": "Si2–O5", "group": "O(Si)", "length_ang": 1.637, "bond_order": 0.71, "charge": -1.01, "hydrogen_bonds_accepted": 0}, {"atoms": "Si2–O9", "group": "OH", "length_ang": 1.632, "bond_order": 0.78, "charge": -0.94, "hydrogen_bonds_accepted": 0}]}], "barrier": {"at_25_C_kJ_per_mol": {"ωB97M-V": 45.3, "PBE0-D3(BJ)": 52.6, "r²SCAN-D4": 46.2, "LC-ωPBE-D3(BJ)": 49.9, "ωB97M-V in C-PCM": 43.7}, "range_over_the_methods_kJ_per_mol": 8.9, "that_range_as_percent_of_ωB97M-V's_barrier": 20, "by_ωB97M-V_it_runs": "from the reactants' complex to saddle 1", "its_parts_by_ωB97M-V_kJ_per_mol": {"energy_in_a_vacuum": 14.4, "the_continuum": 26.3, "zero_point_energy": -2.1, "thermal_enthalpy": -3.7, "minus_T_times_entropy": 10.5}, "the_same_rise_by_the_structures'_B3LYP-D4_kJ_per_mol": 63.7}, "rates": [{"celsius": 25, "barrier_by_ωB97M-V_kJ_per_mol": 45.3, "log10_of_the_rate_per_second_with_1_mol_per_L_of_etchant": {"ωB97M-V": 4.9, "PBE0-D3(BJ)": 3.6, "r²SCAN-D4": 4.7, "LC-ωPBE-D3(BJ)": 4.1, "ωB97M-V in C-PCM": 5.1}, "log10_of_the_dilute_rate_constant_from_the_separate_reactants_by_ωB97M-V_L_per_mol_s": 6.6}, {"celsius": 80, "barrier_by_ωB97M-V_kJ_per_mol": 47.2, "log10_of_the_rate_per_second_with_1_mol_per_L_of_etchant": {"ωB97M-V": 5.9, "PBE0-D3(BJ)": 4.8, "r²SCAN-D4": 5.8, "LC-ωPBE-D3(BJ)": 4.5, "ωB97M-V in C-PCM": 6.1}}], "net_reaction": {"about": "That bond's reaction with the neutral reagent, between separate molecules in the continuum with no explicit water, each at 1 mol/L but for water, which is pure. Against eight measured equilibria, ωB97M-V's net reactions are 28 kJ/mol (109%) too favourable for the four in which HF replaces a borate's OH, and 6 (47%) off on average for the rest.", "smiles": "O + O[Si](N[SiH3])(O[SiH3])O[SiH3] >> O[SiH3] + O[Si](O)(N[SiH3])O[SiH3]", "free_energy_at_25_C_kJ_per_mol": {"ωB97M-V": 4.2, "PBE0-D3(BJ)": 5.5, "r²SCAN-D4": 3.1, "LC-ωPBE-D3(BJ)": 7.7, "CCSD(T)": 6.0, "ωB97M-V in C-PCM": 4.1}, "energy_without_thermal_terms_by_ωB97M-V_kJ_per_mol": 21.9}, "starts_in_the_search": 9324, "series": ["Si(OH)–OSiH₃, with OSiH₃ or NHSiH₃ on the centre, in which what changes is the number of NHSiH₃ groups on the centre", "Si(NHSiH₃)(OSiH₃)(OH)–OSiH₃ with each etchant"], "structures_ang": {"the separate cluster": ["O -2.642 -0.299 -0.688", "Si -1.043 -0.126 -0.378", "N -0.275 1.007 -1.388", "Si 0.816 2.270 -0.908", "O -0.769 0.400 1.140", "Si -0.181 0.034 2.635", "O -0.471 -1.644 -0.534", "Si 0.899 -2.505 -0.849", "H -3.190 0.500 -0.712", "H -0.459 0.936 -2.390", "H 0.129 3.364 -0.174", "H 1.883 1.741 -0.023", "H 1.424 2.828 -2.140", "H 0.655 1.166 3.096", "H 0.636 -1.202 2.563", "H -1.313 -0.168 3.570", "H 1.018 -2.733 -2.309", "H 0.794 -3.804 -0.147", "H 2.089 -1.764 -0.366"], "the reactants' complex": ["O -0.740 -1.672 -0.500", "Si 0.515 -0.715 -0.415", "N 1.464 -0.665 -1.852", "Si 3.126 -0.228 -2.015", "O 0.045 0.856 -0.055", "Si -0.052 2.252 -0.927", "O 1.549 -1.082 0.819", "Si 2.187 -0.511 2.217", "O -1.924 -2.004 1.836", "O -1.634 0.722 2.249", "O -2.923 -0.625 -1.540", "O -3.687 1.275 0.350", "H -1.461 -1.939 0.943", "H 1.004 -1.018 -2.691", "H 3.348 0.474 -3.305", "H 4.053 -1.393 -1.979", "H 3.490 0.672 -0.893", "H 1.299 2.707 -1.339", "H -0.885 2.061 -2.141", "H -0.673 3.275 -0.055", "H 1.322 -0.882 3.364", "H 3.525 -1.121 2.401", "H 2.323 0.966 2.174", "H -1.351 -2.566 2.379", "H -1.758 -0.257 2.235", "H -0.976 0.874 1.541", "H -2.652 -0.187 -2.360", "H -2.076 -1.025 -1.168", "H -3.030 1.138 1.065", "H -3.428 0.618 -0.338"], "saddle 1": ["O -0.888 -0.212 2.237", "Si 0.324 0.019 1.138", "N 0.056 1.008 -0.228", "Si 0.720 2.578 -0.497", "O 1.270 -1.308 0.926", "Si 1.421 -2.626 -0.041", "O 1.333 1.007 2.024", "Si 2.889 0.995 2.539", "O -1.357 -1.347 -0.151", "O -2.584 1.109 -2.666", "O -3.450 0.206 -0.153", "O -1.123 -1.266 -2.726", "H -1.592 -0.737 1.820", "H -0.591 0.664 -0.933", "H 2.206 2.579 -0.464", "H 0.265 3.588 0.495", "H 0.281 3.021 -1.844", "H 0.405 -3.661 0.264", "H 1.361 -2.263 -1.476", "H 2.761 -3.198 0.243", "H 3.188 2.328 3.115", "H 3.826 0.731 1.418", "H 3.094 -0.041 3.583", "H -1.533 -2.247 0.155", "H -2.011 0.322 -2.817", "H -2.964 0.923 -1.778", "H -3.298 0.833 0.570", "H -2.654 -0.430 -0.120", "H -1.179 -1.352 -1.707", "H -0.176 -1.221 -2.925"], "intermediate 1": ["O -0.333 -1.429 0.677", "Si -0.543 0.264 0.653", "N 0.338 1.267 -0.488", "Si -0.407 1.953 -1.894", "O -1.811 0.088 -0.567", "Si -2.783 -1.026 -1.227", "O 0.757 0.433 1.869", "Si 0.818 1.199 3.307", "O -1.631 0.943 1.757", "O 2.269 -0.560 -1.720", "O 0.719 -2.850 -1.405", "O 3.167 -0.617 0.982", "H 0.299 -1.694 1.361", "H 1.124 1.789 -0.103", "H -0.651 0.967 -2.976", "H -1.665 2.704 -1.650", "H 0.574 2.940 -2.435", "H -3.789 -0.340 -2.082", "H -2.049 -1.992 -2.091", "H -3.519 -1.815 -0.200", "H 0.471 2.643 3.208", "H -0.062 0.581 4.334", "H 2.217 1.107 3.806", "H 1.786 -1.417 -1.743", "H 0.261 -2.367 -0.672", "H 1.599 0.065 -1.357", "H 0.038 -2.970 -2.084", "H -2.520 1.032 1.386", "H 2.997 -0.658 0.017", "H 2.329 -0.241 1.338"], "saddle 2": ["O -0.145 -1.239 -0.507", "Si -0.396 0.398 -0.394", "N 0.855 1.449 -0.916", "Si 0.846 2.347 -2.393", "O -1.411 0.593 -1.723", "Si -2.026 -0.341 -2.915", "O 0.920 0.201 1.540", "Si 1.644 1.375 2.386", "O -1.501 0.859 0.754", "O 2.197 -1.947 0.780", "O -1.972 -2.777 0.877", "O -0.491 -1.624 3.053", "H 0.669 -1.612 -0.097", "H 1.697 1.530 -0.352", "H 2.129 3.096 -2.447", "H -0.266 3.330 -2.470", "H 0.763 1.492 -3.606", "H -2.766 0.540 -3.851", "H -2.963 -1.357 -2.370", "H -0.958 -1.045 -3.670", "H 2.675 2.101 1.581", "H 0.678 2.410 2.866", "H 2.342 0.839 3.592", "H -1.141 0.780 1.650", "H 2.057 -2.641 1.441", "H 1.835 -1.109 1.200", "H -2.850 -2.378 0.787", "H -1.390 -2.239 0.291", "H 0.029 -0.969 2.524", "H -1.060 -2.064 2.389"], "the products' complex": ["O 0.881 -0.494 -0.831", "Si -0.049 0.742 -1.325", "N -1.611 0.545 -0.608", "Si -2.459 -0.968 -0.436", "O -0.123 0.662 -2.959", "Si -1.013 0.180 -4.252", "O 1.133 -0.931 1.684", "Si 1.034 -2.444 2.237", "O 0.550 2.227 -1.015", "O -0.710 0.890 2.284", "O 1.230 2.722 1.538", "O 3.140 0.748 1.920", "H 0.978 -0.677 0.172", "H -2.227 1.356 -0.696", "H -3.861 -0.666 -0.062", "H -2.453 -1.761 -1.695", "H -1.831 -1.802 0.617", "H -0.605 0.990 -5.423", "H -2.459 0.382 -3.987", "H -0.766 -1.255 -4.535", "H 0.851 -3.441 1.137", "H 2.261 -2.861 2.984", "H -0.115 -2.637 3.175", "H 0.813 2.448 -0.077", "H -0.033 0.164 2.141", "H -1.188 0.905 1.432", "H 2.007 2.126 1.664", "H 0.488 2.196 1.923", "H 3.715 0.606 1.153", "H 2.419 0.049 1.839"]}, "run_times": ["search by a learned potential (OrbMol-v2) plus a model of solvation (30 atoms): 588 s on 32 vCPUs (AMD EPYC).", "convergence of saddles, with the descents to their ends, by B3LYP-D4 in C-PCM water, in PySCF, 2 runs (30 atoms): 925 to 999 s each on 16 vCPUs (AMD EPYC, Intel Xeon).", "relaxation of the lowest candidates by B3LYP-D4 in C-PCM water, in PySCF, 3 runs (30 atoms): 495 to 624 s each on 16 vCPUs (AMD EPYC, Intel Xeon).", "vibrations by B3LYP-D4 in C-PCM water, in PySCF, 5 runs (30 atoms): 650 to 821 s each on 32 vCPUs (AMD EPYC, Intel Xeon).", "search by a learned potential (OrbMol-v2) plus a model of solvation, 3 runs (11 to 19 atoms): 164 to 298 s each on 16 vCPUs (AMD EPYC, Intel Xeon).", "relaxation of the lowest candidates by B3LYP-D4 in C-PCM water, in PySCF (19 atoms): 233 s on 8 vCPUs (Intel Xeon).", "vibrations by B3LYP-D4 in C-PCM water, in PySCF, 2 runs (16 to 19 atoms): 174 to 247 s each on 16 vCPUs (AMD EPYC).", "relaxation of the lowest candidates by B3LYP-D4 in C-PCM water, in PySCF, 4 runs (3 to 16 atoms): 17 to 256 s each on 4 vCPUs (AMD EPYC).", "vibrations by B3LYP-D4 in C-PCM water, in PySCF, 3 runs (3 to 11 atoms): 7 to 101 s each on 4 vCPUs (AMD EPYC).", "search by a learned potential (OrbMol-v2) plus a model of solvation, 2 runs (3 to 6 atoms): 10 to 18 s each on 4 vCPUs (AMD EPYC).", "def2-TZVPD single points in PySCF, in four functionals in SMD water, and in ωB97M-V also in C-PCM and a vacuum, 5 runs (30 atoms): 552 to 721 s each on 8 vCPUs (AMD EPYC).", "def2-TZVPD single points in PySCF, in four functionals in SMD water, and in ωB97M-V also in C-PCM and a vacuum, 5 runs (3 to 19 atoms): 18 to 361 s each on 4 vCPUs (AMD EPYC)."]}